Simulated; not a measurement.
{"formula": "LiGaCl3", "space_group": "Pnma", "property": "refractive index and optical absorption", "method": {"name": "r²SCAN by independent particles, moved to HSE06's gap, without excitons, local fields, phonons or spin–orbit coupling", "program": "dft", "known_error": "In our tests on 54 crystals with direct gaps over 1.2 eV, it missed the refractive index measured below the gap by 3% on average, while Abbe numbers were about a quarter too high, and absorption near the edge was often only half the measured."}, "notes": ["The onsets rest on HSE06's gap, which is too narrow in such halides, and leave out excitons, which lower a real edge and so take back part of that error. In our tests on five, that gap lay from 1.5 eV under the measured edge of absorption to 0.3 above it.", "The remaining notes are on the crystal's structure and ground state.", "The gap of a halide in r²SCAN is typically 25 to 35% too narrow, by our tests."], "structure": {"cell": {"a": 15.115, "b": 9.711, "c": 6.147}, "sites": [["Li", "8d", 0.1309, 0.0109, 0.1154], ["Ga", "4c", 0.0062, 0.25, 0.5484], ["Ga", "4c", 0.358, 0.25, 0.0857], ["Cl", "4c", 0.1122, 0.25, 0.2922], ["Cl", "4c", 0.3437, 0.25, 0.448], ["Cl", "8d", 0.0324, 0.0666, 0.7649], ["Cl", "8d", 0.2205, 0.5719, 0.4524]], "relaxed_in": "r²SCAN", "starting_structure": "a measured one from the Crystallography Open Database"}, "values": {"refractive_index_at_long_wavelengths": 1.8, "electronic_permittivity": 3.25, "refractive_index_at_589_nm": 1.84, "refractive_index_at_589_nm_by_polarisation": {"along a": 1.84, "along b": 1.84, "along c": 1.85}, "birefringence_at_long_wavelengths": 0.014, "birefringence_at_589_nm": 0.012, "abbe_number": 31, "onset_of_direct_absorption_at_1_per_μm_eV": 5.16, "onset_above_band_gap_eV": 0.09, "onset_of_direct_absorption_at_10_per_μm_eV": 5.21, "direct_absorption_at_589_nm_per_μm": 0, "efficiency_of_an_ideal_solar_cell_0.5_μm_thick_by_direct_absorption_percent": 0.0}, "ground_state": {"method": "r²SCAN", "program": "dft", "energy_above_hull_meV_per_atom": 0, "magnetic_order": "none"}, "notes_on_the_results": {"notes": ["Every transition is moved up by 0.68 eV, which makes the least direct gap 5.16 eV, as in HSE06. The band gap in HSE06 is 5.07 eV, and without phonons nothing is absorbed between the two.", "The transition across r²SCAN's least direct gap, at Γ, is allowed: its Kane energy 2|p|²/m is 2.08 eV, as a mean over polarisations (6.2 along a, 0.00 along b and 0.00 along c). That is summed over the 2 transitions within about 0.03 eV of the lowest. Another strong transition lies only 0.11 eV higher, and isn't counted.", "Some polarisation reaches 1 per μm at 5.16 eV, and at 5.28 eV all of them do, a spread of 0.12 eV. By axis, it is first reached at 5.16 eV along a, 5.28 eV along b and 5.19 eV along c.", "Up to 12 eV, the mean ε₂, smoothed by 0.1 eV, has peaks of 3.7 at 5.4 eV, 3.4 at 6.6 eV, 3.5 at 8.4 eV and 4.6 at 10.4 eV."]}, "run_times": {"this_property": ["HSE06 single point with band energies (40 atoms, 8 k-points, bands at 5 k-points): 35 s on 32 vCPUs (AMD EPYC).", "r²SCAN single point with independent-particle optics (40 atoms, 24 k-points, 12-point k-mesh for the optics, 315 bands, k·p interpolation between the k-points): 81 s on 16 vCPUs (AMD EPYC).", "r²SCAN single point with independent-particle optics (40 atoms, 24 k-points, 1 k-point for the optics, 86 empty bands): 24 s on 16 vCPUs (AMD EPYC).", "Together these used 47 vCPU-minutes."]}}